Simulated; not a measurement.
{"formula": "CaBr2", "space_group": "Pnnm", "property": "relaxed structure and ground state", "method": {"name": "r²SCAN+rVV10", "program": "dft", "in_general": "The crystal is relaxed with density functional theory in a plane-wave PAW code, using r²SCAN+rVV10, with spin. That is r²SCAN, a meta-GGA functional, with the nonlocal rVV10 term for dispersion forces. DFT starts from a learned potential's guess (PET-MAD or PET-OMat) where that lies near the starting structure, and from the starting structure too where the guess goes far. A few collinear magnetic orders are tried wherever a moment survives, and the relaxation keeps the starting symmetry unless such an order lowers it. All this is at 0 K, for perfectly ordered crystals, without zero-point energy, spin–orbit coupling or a Hubbard U."}, "structure": {"cell": {"a": 6.497, "b": 6.896, "c": 4.299}, "sites": [["Ca", "2a", 0, 0, 0], ["Br", "4g", 0.2562, 0.3432, 0]], "relaxed_in": "r²SCAN+rVV10", "starting_structure": "a measured one from the Crystallography Open Database", "before_relaxation": {"space_group": "Pnnm", "cell": {"a": 6.584, "b": 6.871, "c": 4.342}, "sites": [["Ca", "2a", 0, 0, 0], ["Br", "4g", 0.275, 0.325, 0]]}}, "values": {"volume_Å3_per_atom": 32.1, "density_g_per_cm3": 3.45, "formation_energy_eV_per_atom": -2.292, "cohesive_energy_eV_per_atom": 4.02, "band_gap_eV": 5.09, "least_direct_gap_eV": 5.09, "magnetic_order": "none"}, "measured": ["Measured at an unlisted temperature: a = 6.584 Å, b = 6.871 Å and c = 4.342 Å (Brackett et al., Journal of Inorganic and Nuclear Chemistry 25, 1295, 1963; COD 4031227). The relaxed volume is 1.9% smaller. In the measured cell, the relaxed fractional coordinates put every atom within 0.18 Å of its measured place."], "notes_on_the_results": {"notes": ["Relaxed CaBr₂: space group Pnnm, 6 atoms in the primitive cell, 32.10 Å³ per atom, 3.45 g/cm³", "Neighbours: Ca has 6 Br (4 at 2.88 and 2 at 2.89 Å) [CaBr₆ octahedron, angles 83 to 97°]. Br has 3 Ca (2 at 2.88 and 1 at 2.89 Å).", "Formation energy: −2.292 eV per atom, from fcc Ca (space group Fm-3m) and solid Br₂ (space group Cmce).", "Magnetism: no moments survive from a start with parallel spins.", "Band gap (r²SCAN+rVV10): 5.09 eV, direct, at Γ."]}, "run_times": {"this_calculation": ["r²SCAN+rVV10 single point, 2 runs (6 atoms): 9 s (48 k-points, spin-polarised) and 10 s (192 k-points) on 4 vCPUs (Intel Xeon).", "r²SCAN+rVV10 relaxation (6 atoms, 48 k-points, 5 steps): 9 s on 4 vCPUs (Intel Xeon).", "r²SCAN+rVV10 single point with band energies, 2 runs (6 atoms, 48 k-points): 5 s (bands at 9 k-points) and 13 s (bands at 87 k-points) on 4 vCPUs (Intel Xeon).", "Together these used 3.1 vCPU-minutes."]}}